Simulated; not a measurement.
{"formula": "Ba2AuScO4", "space_group": "P4/mmm", "property": "Bader charges", "method": {"name": "r²SCAN, with Bader's analysis of the density", "program": "our DFT code", "known_error": "In our tests on over 100 crystals, our DFT code's and VASP's mean charges of an element differed by 0.01 e in the median, and by about 0.3 e at most, in perchlorates, where our DFT code's match a calculation with all the electrons."}, "notes": ["Sites are numbered by element in the order of the structure's list, and are given only where an element's atoms differ by 0.05 e or more.", "A Bader charge is not an oxidation state: in a salt it's usually smaller, and in an alloy it also counts how the atoms share the space.", "Our own script averages the atoms' charges, and gives any maximum of the density on a bond between two like atoms of a non-metal or metalloid to those atoms.", "The values leave out spin–orbit coupling.", "The remaining notes are on the crystal's structure and ground state.", "In our tests on compounds of Rh, Ir, Pd, Pt or Au with oxygen or a halogen, the gap in r²SCAN was typically 30 to 50% narrower than HSE06's, which may itself be too wide.", "With spin–orbit coupling a gap in r²SCAN is usually too narrow, so it needn't be nearer the real one than the gap without."], "structure": {"cell": {"a": 4.127, "c": 8.333}, "sites": [["Ba", "2g", 0, 0, 0.2758], ["Au", "1c", 0.5, 0.5, 0], ["Sc", "1d", 0.5, 0.5, 0.5], ["O", "2e", 0, 0.5, 0.5], ["O", "2h", 0.5, 0.5, 0.2393]], "relaxed_in": "r²SCAN", "starting_structure": "a calculated one, made by putting other elements into a structure from the Materials Project or the Crystallography Open Database and relaxing it with the learned potential PET-OMat"}, "values": {"mean_charges_e": {"Ba": 1.54, "Au": 0.17, "Sc": 2.07, "O": -1.33}, "charges_of_unlike_sites_e": {"O1": -1.41, "O2": -1.25}, "mean_basin_volumes_Å3": {"Ba": 24.4, "Au": 31.1, "Sc": 8.1, "O": 13.5}}, "ground_state": {"method": "r²SCAN", "program": "our DFT code", "energy_above_hull_meV_per_atom": 0, "magnetic_order": "none"}, "run_times": {"this_property": ["Our DFT code, r²SCAN single point with Bader charges (8 atoms, 294 k-points): 11 s on 4 vCPUs (AMD EPYC)."]}}